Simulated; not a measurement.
{"formula": "CuGeF5", "space_group": "Immm", "property": "relaxed structure and formation energy", "method": {"name": "r²SCAN", "program": "dft", "known_error": "On oxides and halides in our tests, it missed measured formation enthalpies by 0.07 eV per atom and volumes by 1% on average. Its competing phases and elements may have used any of our builds. Put on one zero, their energies agreed within 0.13 meV per atom in nine of ten, but about one magnetic run in fifty ended in another state."}, "notes": ["A learned potential took the relaxation's first steps, and DFT finished it. No distortion of lower symmetry was looked for, except any that an order of spins or orbitals brings, so the crystal may be unstable against one.", "The hull is built from a list of measured and predicted phases of these elements, in the same method. Most of those were relaxed by a learned potential and then loosely by DFT, which in a few left the potential's cell as it was.", "In our tests the cohesive energies of 22 transition metals missed by 0.4 eV per atom on average, and a compound carries its elements' errors in proportion.", "A label such as F1 counts that element's sites, in the structure's order.", "The formation energy is relative to fcc Cu, diamond Ge and F₂ molecules.", "Our list of phases has no other structure of this formula, so none was compared.", "r²SCAN puts Cu's and Ag's filled d levels too high, so such a compound's gap is typically 1 to 2 eV too narrow, and can close."], "caution": "Some of these results are doubtful; see the notes after them.", "structure": {"cell": {"a": 3.782, "b": 6.411, "c": 7.556}, "sites": [["Cu", "2a", 0, 0, 0], ["Ge", "2c", 0.5, 0.5, 0], ["F", "2d", 0.5, 0, 0.5], ["F", "4h", 0, 0.2775, 0.5], ["F", "4i", 0, 0, 0.264]], "relaxed_in": "r²SCAN", "before_relaxation": {"source": "a calculated one from the Alexandria database", "space_group": "Immm", "cell": {"a": 3.861, "b": 6.521, "c": 7.643}, "sites": [["Cu", "2a", 0, 0, 0], ["Ge", "2c", 0.5, 0.5, 0], ["F", "2d", 0.5, 0, 0.5], ["F", "4h", 0, 0.2797, 0.5], ["F", "4i", 0, 0, 0.2607]]}}, "values": {"formation_energy_eV_per_atom": -2.157, "energy_above_hull_meV_per_atom": 90, "cohesive_energy_eV_per_atom": 3.9, "band_gap_eV": 0.06, "gap_is_direct": false, "least_direct_gap_eV": 0.16, "density_g_per_cm3": 4.19, "volume_Å3_per_atom": 13.09, "magnetic_order": "none", "dimensions_of_bonding": 3, "is_polar": false, "nearest_neighbours_Å": {"Ge–F": 1.78, "Cu–F": 1.99}, "neighbours": {"Cu": "6 F (2 at 1.99 and 4 at 2.37 Å, the nearest two 180° apart) [CuF₆ octahedron, uneven bonds, angles 74 to 106°]", "Ge": "6 F (4 at 1.78 and 2 at 1.89 Å) [GeF₆ octahedron]", "F1": "2 Ge at 1.89 Å (180° apart)", "F2": "1 Ge at 1.78 Å and 2 Cu at 2.37 Å", "F3": "1 Ge at 1.78 Å and 1 Cu at 1.99 Å (Ge–F–Cu 180°)"}, "shortest_distances_of_other_pairs_Å": {"Cu–Ge": 3.72, "Cu–Cu": 3.78, "Ge–Ge": 3.78}, "lowest_mixture_of_other_formulas": [{"formula": "CuGeF6", "space_group": "P-1", "share_of_atoms": 0.8, "formation_energy_eV_per_atom": -2.34, "structure_is_by_analogy": true}, {"formula": "Ge3F8", "space_group": "P2_1/c", "share_of_atoms": 0.157, "formation_energy_eV_per_atom": -2.385, "structure_is_from": "the Materials Project"}, {"formula": "Cu", "share_of_atoms": 0.043}], "energy_above_that_mixture_meV_per_atom": 90}, "notes_on_the_results": {"notes": ["With a gap as narrow as this crystal's, r²SCAN can put the wrong valley lowest, as it does in Ge.", "Through its 6 F, Cu shares edges with 2 Cu, and corners with 6 Ge. Through its 6 F, Ge shares corners with 6 Cu and 2 Ge (Ge–F–Ge 180°).", "No lower state came from starting with parallel or opposed spins.", "The band gap is indirect, from the zone-boundary point k = (0.5, 0.5, 0.5) to Γ. The least direct gap lies at a point near k = (0.03, 0.12, 0). Here k is in the reciprocal axes of the conventional cell."]}, "run_times": {"relaxation_and_ground_state": ["The learned potential PET-MAD, first guess at the structure, which DFT may not use (7 atoms): 13 s on 4 vCPUs (Intel Xeon).", "r²SCAN single point, 7 runs: from 6 s (7 atoms, 288 k-points, light settings) to 12 s (14 atoms, 144 k-points, spin-polarised, light settings) on 4 vCPUs (AMD EPYC), summing to 54 s.", "r²SCAN single point, 3 runs (14 atoms, spin-polarised, light settings): from 9 s (180 k-points) to 13 s (192 k-points) on 16 vCPUs (AMD EPYC), summing to 32 s.", "r²SCAN relaxation, 3 runs (7 atoms): from 8 s (500 k-points, 3 steps) to 13 s (1,215 k-points, 3 steps) on 16 vCPUs (AMD EPYC), summing to 30 s.", "r²SCAN single point with band energies (7 atoms, 540 k-points, bands at 357 k-points): 9 s on 16 vCPUs (AMD EPYC).", "r²SCAN single point with band energies (7 atoms, 540 k-points, bands at 40 k-points): 11 s on 4 vCPUs (AMD EPYC).", "Together these used 24 vCPU-minutes."]}}